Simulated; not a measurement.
{"formula": "BiMnF5", "space_group": "C2/c", "property": "band gap", "method": {"name": "HSE06, without phonons or spin–orbit coupling, but for the values that name the coupling", "program": "dft", "known_error": "In our tests on 44 magnetic insulators of 3d metals, HSE06 missed the measured gap, mostly an edge of absorption, by 0.7 eV on average, and was usually too wide."}, "notes": ["Excitations within a partly filled d shell can absorb light far below this gap.", "That is with the moments along c, and is only an estimate, since a magnet's band edges may be other states in the two methods.", "Coordinates of k are in the reciprocal axes of the conventional cell.", "The remaining notes are on the crystal's structure and ground state.", "r²SCAN+U can choose the wrong magnetic order, or give one to a crystal that really has none."], "values": {"band_gap_eV": 4.18, "gap_type": "indirect, but nearly direct", "valence_top_at": "zone-boundary point k = (0.5, 0.5, −0.5)", "conduction_bottom_at": "zone-boundary point k = (0.5, 0.5, 0)", "least_direct_gap_eV": 4.21, "least_direct_gap_at": "zone-boundary point k = (0.5, 0.5, 0)", "band_gap_with_spin_orbit_eV": 3.65, "sizes_of_the_largest_moments_within_atomic_spheres_μB": {"Mn": 4.29}}, "structure": {"cell": {"a": 6.92, "b": 6.984, "c": 7.633, "beta": 95.46}, "sites": [["Bi", "4e", 0, 0.4838, 0.25], ["Mn", "4a", 0, 0, 0], ["F", "4e", 0, 0.8678, 0.25], ["F", "8f", 0.1353, 0.2293, 0.1472], ["F", "8f", 0.1931, 0.4282, 0.505]], "relaxed_in": "r²SCAN+U (U = 1.7 eV on Mn)", "starting_structure": "a calculated one from the Alexandria database"}, "ground_state": {"method": "r²SCAN+U", "program": "dft", "energy_above_hull_meV_per_atom": 60, "band_gap_eV": 3.2, "band_gap_with_spin_orbit_eV": 2.66, "magnetic_order": "antiferromagnetic"}, "notes_on_the_results": {"notes": ["The gap with spin–orbit coupling is HSE06's, less the 0.53 eV that the coupling takes from the gap in r²SCAN+U on this structure."]}, "run_times": {"this_property": ["HSE06 single point with band energies (14 atoms, 30 k-points, bands at 6 k-points, spin-polarised): 32 s on 16 vCPUs (AMD EPYC)."]}}